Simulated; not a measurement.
{"formula": "Cr2Fe", "space_group": "Fmmm", "property": "magnetic moments under pressure", "method": {"name": "r²SCAN, from cells of slightly less and more volume with the shape and atoms relaxed, at 0 K", "program": "dft", "known_error": "In our tests of r²SCAN on three strongly magnetic metals, the net moment's fall with pressure was within 12% of the measured one in two of them, but three times too small in YFe₂, and in 29 crystals whose d ln m/d ln V was 1 or more, another meta-GGA found no magnetic order in half, and typically differed by a factor of two in the rest."}, "notes": ["r²SCAN can give V, Cr or Mn moments that are too large, or that the real metal lacks, and may then make it far too soft. In one test, on ten metals in which a third or more of the atoms were of those elements and had at least 1 μB, three bulk moduli were 24 to 43% below the measured ones, and the rest within 18%.", "The remaining notes are on the crystal's structure and ground state.", "r²SCAN puts the magnetic metals Cr, Fe and Co too low in energy beside many of their compounds, so one that has been made can seem unstable, most of all where that element is among its competing phases.", "r²SCAN can give a metal moments that are too large, or that the real one lacks, and can choose the wrong order.", "r²SCAN's large moments on Cr made several metals' volumes over 5% too large in our tests."], "caution": "Some of these results are doubtful; see the notes after them.", "values": {"log_moment_slope_with_log_volume": 1.57, "hydrostatic_bulk_modulus_GPa": 86.3}, "structure": {"cell": {"a": 2.915, "b": 4.252, "c": 12.537}, "sites": [["Cr", "8i", 0, 0, 0.3346], ["Fe", "4a", 0, 0, 0]], "relaxed_in": "r²SCAN", "starting_structure": "a calculated one from the Alexandria database"}, "ground_state": {"method": "r²SCAN", "program": "dft", "energy_above_hull_meV_per_atom": 231, "magnetic_order": "antiferromagnetic"}, "notes_on_the_results": {"notes": ["With 2% less and more volume (steps of 0.02 in ln V), and the shape and atoms relaxed, in the same magnetic order, the pressure changes by +1.72 and −1.73 GPa, which is a bulk modulus of 86.3 GPa. Each 1% of volume changes a by 0.18%, b by 0.44% and c by 0.38%.", "The integral of the spin density's size, which is 2.85 μB per atom, changes by −3.30% when squeezed and by +2.99% when stretched, so d ln m/d ln V is 1.57.", "In this method a strain lowers the structure's energy, so it is mechanically unstable, and these results are for it with its symmetry kept."]}, "run_times": {"this_property": ["r²SCAN relaxation in a fixed cell, 8 runs (6 atoms, 1,056 k-points, spin-polarised): from 9 s to 27 s (both of those: 1 step) on 16 vCPUs, summing to 92 s."]}}